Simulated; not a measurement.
{"fragment": "Rh", "formula": "Rh", "covered_by": "I*, 4 in the cell, or 4.0 a nm²", "face": "Rh(111)", "about": "Part of a network of reactions for the thermal atomic layer deposition of Rh on itself. The slab was cut from the crystal at rev-vdW-DF2's lattice (a = 3.811 Å), and is 6.6 Å thick, with its lowest 50% of atoms held. In rev-vdW-DF2's tests of this slab with Cl, CO and an adatom, a finer k-mesh than the energies' moved an energy of adsorption by up to 0.01 eV (0.6%), a wider cell (where the site was the same) by 0.04 eV (2.1%), and more held layers by 0.06 eV (3.0%), where the percentages are of those energies' mean size. The clean slab has no moment in rev-vdW-DF2, but r²SCAN+rVV10 has a magnetic state that is 3 meV an atom lower, which isn't used.", "method": "Plane-wave PAW DFT in our DFT code. rev-vdW-DF2 made the structures and vibrations, from starts that learned potentials proposed, and r²SCAN+rVV10, optB88-vdW and RPBE are single points on those structures. optB88-vdW is close kin to rev-vdW-DF2, so their agreement shows little. RPBE has no dispersion, so it binds large fragments too weakly, to the slab and to each other. A star marks what is adsorbed. Energies are electronic, with no zero-point energy unless they say so. PET-MAD ran with D3 dispersion. The slab is Rh64, with its lowest 32 atoms held, in a cell of 1.01 nm² by 22.5 Å, with a dipole correction. Its k-mesh is 2×2 shifted for structures and 3×3 shifted for energies, which are extrapolated from a Gaussian smearing of 0.2 eV. Each energy had a search for lower electronic states. rev-vdW-DF2's also tested for a magnet, and the other methods have spin only where it found one. In a bond or a structure the slab's atoms are marked (s) and the layer's (l), and z is from the slab's highest atom under the layer alone. Atoms count as bonded within 1.22 times the sum of their covalent radii plus 0.1 Å, and hollows of different stacking aren't told apart. Wavenumbers are with the slab held still, so by the reduced mass the stretch of a bond to one of its atoms is too low, by up to about half where that atom is much the lighter. The layer is held still too, so the stretch of a heavy atom's bond to one of its light atoms can be several times too low. The layer's copies are spectators, and whatever the equation names is added to them. Every structure has that same count, which stay whole on the slab but are arranged anew, and its energy is taken against the layer alone, as its own search arranged it, which needn't be the lowest way. What is added can squeeze the spectators into the rest of a small cell, which can cost more than on a wide face at this coverage. Only a metal atom that is added, bare or in a complex, may bond to spectators, and not if one of its ligands is their like. Any other bond to one counts as another species, and so as another step. Whether such a layer would form, or last at a process's temperature, isn't tested here.", "the_layer_alone_in_rev-vdW-DF2": {"copies_by_their_bonds": {"I to 3 Rh": 4}}, "known_errors": ["Against 9 binding energies of H, O and small molecules on Ru, Rh and Ir, derived from measurements, the mean absolute error was 0.33 eV (29% of the mean size) in rev-vdW-DF2, 0.49 (43%) in r²SCAN+rVV10, 0.33 (29%) in optB88-vdW and 0.29 (25%) in RPBE. In rev-vdW-DF2, all of them were too strong. RPBE's error is mostly that of NH₃ and two alkanes, which it binds too weakly or not at all. In rev-vdW-DF2, 7 differences between them of over 0.2 eV (0.61 on average) were 25% off, and 100% had the right sign. So rev-vdW-DF2 missed our pass mark (0.2 eV and 25%, with differences under 50% off and 85% right in sign). Trends between faces are barely tested. No measured case had a halogen, a precursor or a large ligand, or was on Mo or a compound.", "That check is of clean faces. Among spectators only two values were checked, water's binding among O on Ru and CO's barrier to burning among O on Rh (with 0.44 of a layer, against the measured 0.5), and the mean absolute error was 0.18 eV (20% of the mean size) in rev-vdW-DF2, 0.33 (37%) in r²SCAN+rVV10, 0.18 (21%) in optB88-vdW and 0.27 (30%) in RPBE. These are too few for a pass.", "A lower arrangement may exist. A fragment that is no step's reactant has seldom had such a start.", "Of 161 random states and tops on covered faces, a search twice as long from another seed found one lower by over 0.1 eV for 29 (18%), by 1.12 eV at most, and only a higher one for 25. It found one for 1 of the 2 that had none.", "In 14 random cases with no spin in the narrower cells, VASP's r²SCAN+rVV10 gave the saddles' heights over their two ends within 0.008 eV of this program's on average (1.0% of their mean size), and 0.04 eV at worst."], "search": "The learned potential PET-MAD relaxed 72 starts, and then 32 changes to the lowest. Another learned potential relaxed the lowest again. DFT relaxed 5 of the proposed structures.", "reaction": "Rh(solid) → Rh*", "its_energy_eV": {"covered": {"rev-vdW-DF2": 1.21, "r²SCAN+rVV10": 1.28, "optB88-vdW": 1.12, "RPBE": 1.03, "range": "0.25 eV, 22% of their mean size (0.16 eV without RPBE)", "signs": "agree"}, "clean": {"rev-vdW-DF2": 1.55, "r²SCAN+rVV10": 1.62, "optB88-vdW": 1.47, "RPBE": 1.36}}, "rise_from_the_clean_face_eV": {"rev-vdW-DF2": -0.34, "r²SCAN+rVV10": -0.34, "optB88-vdW": -0.35, "RPBE": -0.33, "range": "0.02 eV, 6% of their mean size (0.01 eV without RPBE)", "signs": "agree"}, "in_rev-vdW-DF2": {"bonded": "Rh to 3 Rh; Rh to a spectator's I (×2)", "bonded_on_the_clean_face": "Rh to 3 Rh", "bonds_to_the_slab_Å": {"Rh1–Rh(s)": [2.58, 2.6, 2.69]}, "bader_charge_e": -0.03, "work_function_eV": {"the_layer_alone": 4.45, "with_it": 4.41}, "wavenumbers_cm-1": "81 155 164", "to_the_nearest_spectators_Å": ["Rh1–I(l) 2.62", "Rh1–I(l) 2.63", "Rh1–I(l) 4.66"], "structure_Å": "Rh1 0.00 0.00 2.09; Rh(s) 0.00 -1.65 -0.03; Rh(s) -1.32 0.64 -0.06; Rh(s) 1.39 0.68 0.02; I(l) -1.10 2.37 2.31; I(l) 1.45 -2.18 2.27; I(l) 4.09 2.24 2.17"}, "run_times": ["a search for a fragment's layers with the learned potential PET-MAD (74 atoms): 710 s on 16 vCPUs (AMD EPYC).", "anneals by molecular dynamics, and relaxations with a learned potential, and not DFT (68 atoms): 116 s on one shared H100.", "relaxations with a learned potential, and not DFT, 2 runs (68 to 69 atoms): 1 to 3 s each on one shared H100.", "rev-vdW-DF2 relaxation of a slab in our DFT code, 9 runs (68 to 69 atoms): 39 to 220 s each on 16 vCPUs (AMD EPYC, Intel Xeon).", "rev-vdW-DF2 single point on a slab in our DFT code, with a search for lower electronic states, 3 runs (68 to 69 atoms): 21 to 369 s each on 16 vCPUs (AMD EPYC, Intel Xeon).", "a search for a fragment's poses with the learned potential PET-MAD (65 atoms): 33 s on 16 vCPUs (AMD EPYC).", "a search for a fragment's poses among spectators with the learned potential PET-MAD (69 atoms): 195 s on 16 vCPUs (AMD EPYC).", "r²SCAN+rVV10 single point on a slab in our DFT code, with a search for lower electronic states, 2 runs (68 to 69 atoms): 128 to 137 s each on 16 vCPUs (AMD EPYC).", "optB88-vdW single point on a slab in our DFT code, with a search for lower electronic states, 2 runs (68 to 69 atoms): 70 to 136 s each on 16 vCPUs (AMD EPYC, Intel Xeon).", "RPBE single point on a slab in our DFT code, with a search for lower electronic states, 2 runs (68 to 69 atoms): 31 to 33 s each on 16 vCPUs (AMD EPYC).", "rev-vdW-DF2 force constants of an adsorbate by finite differences in our DFT code (69 atoms): 143 s on 16 vCPUs (Intel Xeon)."]}